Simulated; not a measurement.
{"formula": "NiRuZnAl", "space_group": "F-43m", "property": "Mössbauer parameters", "of": {"nucleus": "99Ru"}, "method": {"name": "r²SCAN", "program": "dft", "known_error": "In our tests its isomer shifts missed 11 measured ones by 0.06 mm/s on average, of a range of 1.9."}, "notes": ["The parameters are for atoms at rest. Velocities are for the γ ray of 89.4 keV.", "The isomer shift is against Ru metal, from the density at the nucleus by a straight line that is fitted to the measured shifts of 11 sites. Four of those are complex ions, which we calculated in salts of our own choice."], "structure": {"cell": {"a": 5.848}, "sites": [["Ni", "4a", 0, 0, 0], ["Ru", "4b", 0.5, 0.5, 0.5], ["Zn", "4c", 0.25, 0.25, 0.25], ["Al", "4d", 0.75, 0.75, 0.75]], "relaxed_in": "r²SCAN", "starting_structure": "a calculated one from the Open Quantum Materials Database"}, "values": {"sites": {"Ru": {"isomer_shift_mm_per_s": -0.46, "quadrupole_coupling_mm_per_s": 0}}}, "ground_state": {"method": "r²SCAN", "program": "dft", "energy_above_hull_meV_per_atom": 62, "magnetic_order": "none"}, "notes_on_the_results": {"notes": ["By Löwdin's projections, Ru's d orbitals hold 7.87 electrons. These counts move charge from anions to cations, so they compare only between sites with like neighbours, and to about 0.03 electron."]}, "run_times": {"this_property": ["r²SCAN single point with electric field gradients, 2 runs (4 atoms): 16 s (20×20×20 k-mesh) and 30 s (27×27×27 k-mesh) on 4 vCPUs (Intel Xeon).", "r²SCAN single point (4 atoms, 16×16×16 k-mesh): 23 s on 4 vCPUs (Intel Xeon).", "Together these used 4.6 vCPU-minutes."]}}